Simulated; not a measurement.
{"formula": "Ni3SnSe2S2", "space_group": "C2", "property": "orbital make-up of the electronic states", "method": {"name": "r²SCAN, with Löwdin's projections of the states", "program": "our DFT code", "known_error": "In our tests on 61 crystals, our DFT code and VASP agreed within 0.05 eV on a centre and 1 point on a share nine times in ten, but another choice of orbitals often changes a share by 10 to 60% of itself, and typically moves a centre by 0.1 eV, or by 0.3 for an early metal's d and 0.7 for a metal's p."}, "notes": ["Our DFT code projects the states on free atoms' orbitals, made orthogonal by Löwdin's method, and our own script averages over energy, so counts and shares are approximate.", "A shell's centre is the mean energy of the middle 80% of its filled states, over all its element's atoms, and its marks are the means around their 10% and 90% points. Its count includes its share of the bonds, so a formally empty shell has one too.", "Energies are from the Fermi level, and states are counted down to −12 eV, or −17 for Sn 5s, Sn 5p, Se 4p and S 3p. A shell may have gaps between its marks, so its centre is a mean and needn't be a level. Weight in a distant band can pull a mark far out, and the centre too.", "Densities of states are of both spins, and are converged to about 5%, except beside narrow peaks and in dips. Those at the Fermi level are averaged over about 0.1 eV, so beside a steep edge they take in its tail.", "The rest of the states lies in shells that aren't named, such as most elements' outer s, or in no orbital, as between the atoms. Most metals' empty p shells aren't projected on, so their neighbours' counts and shares take in part of that weight.", "These states are calculated without spin–orbit coupling, which would split Se 4p and Sn 5p.", "The remaining notes are on the crystal's structure and ground state.", "Without a U, r²SCAN can turn an insulating sulfide or selenide with moments into a metal, as r²SCAN did GaV₄S₈ in our tests, though most such metals had no gap in HSE06 either.", "r²SCAN can give a metal moments that are too large, or that the real one lacks, and can choose the wrong order."], "caution": "The crystal's structure or ground state is in some doubt; see the notes after the results.", "structure": {"cell": {"a": 12.119, "b": 5.326, "c": 5.614, "beta": 119.75}, "sites": [["Ni", "2a", 0, 0, 0], ["Ni", "4c", 0.2335, 0.4208, 0.2124], ["Sn", "2b", 0, 0.4384, 0.5], ["Se", "4c", 0.1361, 0.7161, 0.3598], ["S", "4c", 0.1357, 0.1453, 0.881]], "relaxed_in": "r²SCAN", "starting_structure": "a calculated one from the Open Quantum Materials Database"}, "values": {"filled_shells": {"Ni 3d": {"electrons_per_atom": 8.7, "centre_eV": -2.22, "lower_mark_eV": -4.5, "upper_mark_eV": -0.8}, "Sn 5s": {"electrons_per_atom": 1.4, "centre_eV": -8.21, "lower_mark_eV": -14.3, "upper_mark_eV": -2.3}, "Sn 5p": {"electrons_per_atom": 2.0, "centre_eV": null, "lower_mark_eV": null, "upper_mark_eV": -1.5}, "Se 4p": {"electrons_per_atom": 4.6, "centre_eV": -4.21, "lower_mark_eV": -6.4, "upper_mark_eV": -1.3}, "S 3p": {"electrons_per_atom": 4.7, "centre_eV": -4.84, "lower_mark_eV": -6.7, "upper_mark_eV": -1.6}}, "states_at_the_fermi_level_per_eV_per_atom": 0.35, "mean_states_per_eV_per_atom_in_ranges_from_the_fermi_level": {"−1.5 to 0 eV": 0.78, "−0.3 to 0 eV": 0.41, "0 to 0.3 eV": 0.46, "0 to 1.5 eV": 0.49}, "shares_at_the_fermi_level_percent": {"Ni 3d": 68, "Se 4p": 13, "S 3p": 8, "Sn 5p": 2, "Sn 5s": 2, "the rest": 7}, "states_at_the_fermi_level_per_eV_per_atom_of_its_element": {"Ni 3d": 0.63, "Sn 5s": 0.042, "Sn 5p": 0.061, "Se 4p": 0.17, "S 3p": 0.11}}, "ground_state": {"method": "r²SCAN", "program": "our DFT code", "energy_above_hull_meV_per_atom": 109, "magnetic_order": "antiferromagnetic"}, "notes_on_the_results": {"notes": ["Part of Sn 5p lies far down, among the s bands, which pull its lower mark down to −14.3 eV, and can pull its centre too, which comes out at −5.99 eV, so neither is given as a value.", "Within 1.5 eV of the Fermi level the density of states, per eV and atom and averaged over about 0.1 eV, is highest (1.38) at the lower end of that range. Within 1.5 eV of the Fermi level it is lowest (0.15) at the upper end of that range.", "The remaining notes are on the crystal's structure and ground state.", "In its magnetic order, a distortion strains the crystal by up to 0.6% and shifts atoms by up to 0.01 Å, which is averaged out in the structure that is given."]}, "run_times": {"this_property": ["Our DFT code, r²SCAN single point with density of states (16 atoms, 180 k-points, 1,089-point k-mesh for the density of states, spin-polarised): 5.0 min on 16 vCPUs (AMD EPYC)."]}}